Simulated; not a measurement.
{"fragment": "Al(CH3)Br", "formula": "AlCH3Br", "face": "Al₃Ti(110)", "about": "Part of a network of reactions for the thermal atomic layer deposition of Al3Ti on itself. The slab was cut from the crystal at rev-vdW-DF2's lattice (a = 3.833, c = 8.610 Å), and is 8.1 Å thick, with its lowest 57% of atoms held and Al outermost. In rev-vdW-DF2 it had the lowest surface energy of 23 endings of 9 low-index faces that aren't polar, each in its smallest cell, at chemical potentials midway between those of the film's equilibria with its two neighbouring solids. In rev-vdW-DF2's tests of this slab with Cl, CO and an adatom, a finer k-mesh than the energies' moved an energy of adsorption by up to 0.03 eV (1.9%), a wider cell (where the site was the same) by 0.007 eV (0.5%), and more held layers by 0.07 eV (4.5%), where the percentages are of those energies' mean size.", "method": "Plane-wave PAW DFT. rev-vdW-DF2 made the structures and vibrations, from starts that learned potentials proposed, and r²SCAN+rVV10, optB88-vdW and RPBE are single points on those structures. optB88-vdW is close kin to rev-vdW-DF2, so their agreement shows little, and RPBE has no dispersion, so it binds large fragments too weakly. A star marks what is adsorbed. Each fragment is alone in its cell on a clean face, where a film that grows is crowded and rough. Energies are electronic, with no zero-point energy unless they say so. The slab is Al66Ti18, with its lowest 48 atoms held, in a cell of 1.40 nm² by 25 Å, with a dipole correction. Its k-mesh is 2×2 shifted for structures and 3×3 shifted for energies, which are extrapolated from a Gaussian smearing of 0.2 eV. Each energy had a search for lower electronic states. rev-vdW-DF2's also tested for a magnet, and the other methods have spin only where it found one. Free molecules and solids were relaxed in rev-vdW-DF2 too, in cells and meshes of their own, and each method has one cutoff for them and the slab. Atoms count as bonded within 1.22 times the sum of their covalent radii plus 0.1 Å, and hollows of different stacking aren't told apart. Wavenumbers are with the slab held still, so by the reduced mass the stretch of a bond to one of its atoms is too low, by up to about half where that atom is much the lighter.", "search": "The learned potential PET-MAD relaxed 112 starts, which were made by docking it at random sites. It then tried 64 changes to the lowest. Another learned potential relaxed 144 more starts. DFT relaxed 4 of the proposed structures.", "known_errors": ["Against 9 binding energies of H, O and small molecules on Ru, Rh and Ir, derived from measurements, the mean absolute error was 0.33 eV (29% of the mean size) in rev-vdW-DF2, 0.49 (43%) in r²SCAN+rVV10, 0.33 (29%) in optB88-vdW and 0.29 (25%) in RPBE. In rev-vdW-DF2, all of them were too strong. RPBE's error is mostly that of NH₃ and two alkanes, which it binds too weakly or not at all. In rev-vdW-DF2, 7 differences between them of over 0.2 eV (0.61 on average) were 25% off, and 100% had the right sign. So rev-vdW-DF2 missed our pass mark (0.2 eV and 25%, with differences under 50% off and 85% right in sign). Trends between faces are barely tested. No measured case had a halogen, a precursor or a large ligand, or was on Mo or a compound.", "In all 26 whole reactions that were checked against tabulated enthalpies (of metal halides, carbonyls and RuO₄), all four methods put the way from the gaseous precursor to the film too far uphill, by a mean 1.6 to 1.9 eV a molecule (47% to 57% of the mean size). Their spread doesn't show this error, and how it's shared among the steps is unknown.", "A random 75 early fragments were searched again, about three times as hard and from another seed. In rev-vdW-DF2 that found a state over 0.1 eV lower (3% of a mean formation energy) in 6 of them, by at most 0.8 eV. The larger ones among them had had about 50 to 65 starts on PET-MAD, where later ones have 112."], "first_starts_that_became_something_else_on_PET-MAD": {"Al(CH3)* + Br*": 23}, "formation_energy_eV": {"reaction": "Al(solid) + HBr(g) + CH4(g) → Al(CH3)Br* + H2(g)", "rev-vdW-DF2": -1.72, "r²SCAN+rVV10": -1.78, "optB88-vdW": -1.86, "RPBE": -1.12, "range": "0.74 eV, 46% of their mean size (0.14 eV without RPBE)", "signs": "agree"}, "in_rev-vdW-DF2": {"bonded": "Al to 4 Al and 1 Ti; Br to 1 Al", "bonds_to_the_slab_Å": {"Al1–Ti(s)": [2.68], "Al1–Al(s)": [2.83, 2.95, 2.98, 3.06], "Br2–Al(s)": [2.54]}, "own_bonds_Å": {"Al1–Br2": 2.59, "Al1–C3": 1.98, "C3–H4": 1.1, "C3–H5": 1.1, "C3–H6": 1.1}, "bader_charge_e": -0.53, "bader_charges_e": {"Al1": 1.0, "Br2": -0.81, "C3": -0.72, "H4": 0.01, "H5": 0.0, "H6": -0.01}, "work_function_eV": {"clean": 4.3, "with_it": 4.44}, "d_band_centre_of_the_bonded_atoms_when_clean_eV": 1.23, "largest_move_of_a_slab_atom_Å": 0.11, "structure_Å": "Al1 0.00 0.00 1.41; Br2 1.68 -1.58 2.58; C3 -1.00 0.55 3.03; H4 -1.24 -0.33 3.64; H5 -0.38 1.22 3.65; H6 -1.93 1.08 2.80; Ti(s) 0.21 0.06 -1.26; Al(s) 1.58 2.20 0.00; Al(s) -1.18 -2.12 -0.05; Al(s) -1.18 2.26 -0.06; Al(s) 1.63 -2.11 0.10"}, "run_times": ["a search for a fragment's poses with the learned potential PET-MAD (90 atoms): 453 s on 16 vCPUs (AMD EPYC).", "relaxations with a learned potential, and not DFT (90 atoms): 22 s on one shared H100.", "rev-vdW-DF2 relaxation of a slab, 5 runs (84 to 90 atoms): 22 to 529 s each on 16 vCPUs (AMD EPYC, Intel Xeon).", "rev-vdW-DF2 single point on a slab, with a search for lower electronic states, 3 runs (84 to 90 atoms): 16 to 228 s each on 16 vCPUs (AMD EPYC).", "r²SCAN+rVV10 single point on a slab, with a search for lower electronic states, 2 runs (84 to 90 atoms): 87 to 121 s each on 16 vCPUs (AMD EPYC).", "optB88-vdW single point on a slab, with a search for lower electronic states, 2 runs (84 to 90 atoms): 23 to 35 s each on 16 vCPUs (AMD EPYC).", "RPBE single point on a slab, with a search for lower electronic states, 2 runs (84 to 90 atoms): 21 to 26 s each on 16 vCPUs (AMD EPYC).", "rev-vdW-DF2 force constants of an adsorbate by finite differences in the DFT code (90 atoms): 596 s on 16 vCPUs (AMD EPYC)."]}